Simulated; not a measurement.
{"formula": "Ti3O3N2", "space_group": "Cm", "property": "spin–orbit splittings at the band edges", "method": {"name": "r²SCAN with spin–orbit coupling", "program": "dft", "known_error": "In our tests on 11 semiconductors with no atom heavier than tellurium, r²SCAN's split-off energies were typically 5% under the measured ones (in Carrier and Wei, arXiv:cond-mat/0403409), while its gaps are usually too narrow, and its spin splittings have had only one test against measurement (Sakano et al., arXiv:1205.3005)."}, "notes": ["The bands, and so the gap, were made self-consistent with spin–orbit coupling, with no atom moved.", "Coordinates of k are in the reciprocal axes of the conventional cell.", "The remaining notes are on the crystal's structure and ground state.", "The gap in r²SCAN is typically 20 to 30% too narrow, by our tests."], "caution": "The crystal's structure or ground state is in some doubt; see the notes after the results.", "values": {"r²SCAN_gap_without_the_coupling_eV": 2.07, "r²SCAN_gap_with_the_coupling_eV": 2.07, "valence_top_at": "Γ", "conduction_bottom_at": "near k = (0.83, 0, 0.17)", "valence_spin_splitting_meV": 0, "valence_spin_splitting_coefficient_α_eV_Å": "under 0.05", "conduction_spin_splitting_meV": 1}, "structure": {"cell": {"a": 9.812, "b": 3.777, "c": 9.899, "beta": 90.57}, "sites": [["Ti", "2a", 0, 0, 0], ["Ti", "2a", 0.0079, 0, 0.3932], ["Ti", "2a", 0.0652, 0, 0.6951], ["Ti", "2a", 0.675, 0, 0.1936], ["Ti", "2a", 0.7204, 0, 0.4966], ["Ti", "2a", 0.73, 0, 0.8882], ["O", "2a", 0.1121, 0, 0.1842], ["O", "2a", 0.5503, 0, 0.0184], ["O", "2a", 0.6155, 0, 0.6898], ["O", "2a", 0.8186, 0, 0.3256], ["O", "2a", 0.909, 0, 0.8215], ["O", "2a", 0.9099, 0, 0.559], ["N", "2a", 0.1694, 0, 0.8663], ["N", "2a", 0.1708, 0, 0.5209], ["N", "2a", 0.5591, 0, 0.3649], ["N", "2a", 0.8192, 0, 0.0599]], "relaxed_in": "r²SCAN", "starting_structure": "a calculated one from the Alexandria database"}, "ground_state": {"method": "r²SCAN", "program": "dft", "energy_above_hull_meV_per_atom": 36, "magnetic_order": "none"}, "notes_on_the_results": {"notes": ["Without the coupling, neither edge is a threefold level that lies clear of the other bands, so no split-off energy is given.", "Spins at the valence edge: the band's two branches lie within 1 meV of each other. Near Γ they have no splitting that is linear in k, or one with a coefficient under 0.05 eV Å. The fit gives about 0.016, which is too small to be resolved here.", "Spins at the conduction edge: the band's two branches lie within 1 meV of each other. The edge lies 0.150 Å⁻¹ from the zone-boundary point k = (1, 0, 0), where time reversal makes them meet, and 2.2 meV lower than the band there. That is more than the splitting, so the edge has been moved by something else, and no linear coefficient describes it.", "The remaining notes are on the crystal's structure and ground state.", "Another structure of this formula, one from the Materials Project in space group Cm too but with its atoms arranged differently, lies 26 meV per atom below the crystal."]}, "run_times": {"this_property": ["r²SCAN+SOC single point with band energies (16 atoms, 48 k-points, with a search for the band edges over many further k-points): 46 s on 16 vCPUs (AMD EPYC)."]}}